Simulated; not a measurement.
{"formula": "C12H13CuN3O8", "space_group": "P-1", "property": "Bader charges", "method": {"name": "r²SCAN+rVV10, with Bader's analysis of the density", "program": "our DFT code", "known_error": "In our tests on over 100 crystals, our DFT code's and VASP's mean charges of an element differed by 0.01 e in the median, and by about 0.3 e at most, in perchlorates, where our DFT code's match a calculation with all the electrons."}, "notes": ["Sites are numbered by element in the order of the structure's list, and are given only where an element's atoms differ by 0.05 e or more.", "A Bader charge is not an oxidation state: in a salt it's usually smaller, and in an alloy it also counts how the atoms share the space.", "Our own script averages the atoms' charges, and gives any maximum of the density on a bond between two like atoms of a non-metal or metalloid to those atoms.", "The remaining notes are on the crystal's structure and ground state.", "r²SCAN binds monovalent Cu in oxides too weakly against divalent Cu and the metal, by about 0.1 eV for each Cu atom in our test against measurement. So it makes Cu₂O unstable against CuO and Cu, though the real one is stable.", "Without a U, the gap in r²SCAN+rVV10 of a compound with moments on an open d shell can be several times too narrow.", "r²SCAN+rVV10 can choose the wrong magnetic order, or give one to a crystal that really has none."], "caution": "The crystal's structure or ground state is in some doubt; see the notes after the results.", "values": {"mean_charges_e": {"N": -0.42, "H": 0.3, "Cu": 1.25, "C": 0.38, "O": -1.06}, "charges_of_unlike_sites_e": {"N1": 0.38, "N2": -0.78, "N3": -0.85, "H1": 0.13, "H2": 0.15, "H3": 0.64, "H4": 0.1, "H5": 0.66, "H6": 0.08, "H7": 0.09, "H8": 0.1, "H9": 0.11, "H10": 0.55, "H11": 0.64, "H12": 0.05, "H13": 0.66, "C1": 0.47, "C2": -0.01, "C3": 0.01, "C4": 1.72, "C5": 0.22, "C6": -0.01, "C7": 0.45, "C8": -0.02, "C9": 0.01, "C10": -0.03, "C11": 0.0, "C12": 1.72, "O1": -1.21, "O2": -0.5, "O3": -1.24, "O4": -0.5, "O5": -1.27, "O6": -1.25, "O7": -1.28, "O8": -1.24}, "mean_basin_volumes_Å3": {"N": 9.9, "H": 4.3, "Cu": 10.0, "C": 9.0, "O": 16.4}}, "structure": {"cell": {"a": 6.885, "b": 8.917, "c": 12.181, "alpha": 98.3, "beta": 105.7, "gamma": 103.42}, "sites": [["N", "2i", 0.0625, 0.2123, 0.0301], ["N", "2i", 0.2032, 0.1463, 0.599], ["N", "2i", 0.324, 0.0592, 0.6454], ["H", "2i", 0.0533, 0.5901, 0.1046], ["H", "2i", 0.0695, 0.0533, 0.2581], ["H", "2i", 0.1084, 0.523, 0.4198], ["H", "2i", 0.1371, 0.5293, 0.7698], ["H", "2i", 0.2067, 0.4453, 0.327], ["H", "2i", 0.2756, 0.8386, 0.8401], ["H", "2i", 0.3096, 0.7513, 0.7094], ["H", "2i", 0.3797, 0.6937, 0.1127], ["H", "2i", 0.4257, 0.1807, 0.0105], ["H", "2i", 0.4705, 0.0739, 0.6364], ["H", "2i", 0.4549, 0.7561, 0.4939], ["H", "2i", 0.5094, 0.9165, 0.8055], ["H", "2i", 0.5012, 0.3541, 0.4128], ["Cu", "2i", 0.2013, 0.2991, 0.4992], ["C", "2i", 0.0304, 0.1097, 0.6318], ["C", "2i", 0.0418, 0.9976, 0.7005], ["C", "2i", 0.0929, 0.3866, 0.893], ["C", "2i", 0.1242, 0.8054, 0.411], ["C", "2i", 0.1772, 0.2886, 0.959], ["C", "2i", 0.2001, 0.4535, 0.8228], ["C", "2i", 0.2345, 0.9687, 0.7087], ["C", "2i", 0.3393, 0.8635, 0.7698], ["C", "2i", 0.366, 0.2584, 0.9584], ["C", "2i", 0.3896, 0.4242, 0.82], ["C", "2i", 0.4729, 0.3282, 0.8891], ["C", "2i", 0.5021, 0.4917, 0.7406], ["O", "2i", 0.0667, 0.7035, 0.4694], ["O", "2i", 0.1135, 0.7726, 0.9787], ["O", "2i", 0.1279, 0.4232, 0.3854], ["O", "2i", 0.1464, 0.1359, 0.0944], ["O", "2i", 0.2966, 0.8303, 0.3926], ["O", "2i", 0.3023, 0.4837, 0.2304], ["O", "2i", 0.3897, 0.5171, 0.6472], ["O", "2i", 0.4337, 0.2666, 0.4461]], "relaxed_in": "r²SCAN+rVV10", "starting_structure": "a measured one from the Crystallography Open Database"}, "ground_state": {"method": "r²SCAN+rVV10", "program": "our DFT code", "energy_above_hull_meV_per_atom": 275, "magnetic_order": "antiferromagnetic", "kind_of_order_is_decided_in_this_method": false}, "notes_on_the_results": {"notes": ["The remaining notes are on the crystal's structure and ground state.", "Its volume ends 7% smaller than in the measured structure from which it began. The calculation leaves out thermal and zero-point expansion.", "The magnetic order is undecided, since the lowest states are too close to rank with confidence.", "The gap depends on the order: in r²SCAN+rVV10 and on the same k-points, another state, with a net moment of 1.0 μB per formula unit, has a gap that is 0.08 eV narrower."]}, "run_times": {"this_property": ["Our DFT code, r²SCAN+rVV10 single point with Bader charges (74 atoms, 72 k-points, spin-polarised): 2.3 min on 16 vCPUs (AMD EPYC)."]}}